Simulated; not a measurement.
{"series": "Permittivity and gap: rutile TiO₂ with 1 Al for Ti and 1 interstitial H in 8 formula units, in the lowest arrangement found, as a (hkl) film clamped to the lattice of SnO₂", "what_changes": "the film's plane", "about": "These values are gathered from the members' own records, and the series may have further members that aren't given here. A pair of members is compared in the methods that have both. The methods disagree on it if two put it in opposite orders, each by more than any stated margin, and it's otherwise too close to tell if one is within that margin. Signs are counted likewise. A percentage is null where the mean size is within the margin. Agreement between methods doesn't show that they're right.", "quantities": [{"quantity": "1000 over the static permittivity normal to the film", "methods_and_checks": ["DFT in VASP at 0 K, in small ordered cells, from structures that the learned potential PET-MAD proposed. Each functional has its own relaxations. A ferroelectric cell's permittivity is that of one frozen domain. So a dopant or strain that makes it more polar can lower it here, and yet raise it at room temperature, by bringing the Curie point nearer. No such permittivity has a check against measurements. Of the checks against measurements that bear on such cells, r²SCAN+rVV10 passed 1 and missed 4, as the members' records say. It missed the check of changes with doping and alloying. A doped cell is one arrangement in one shape of cell, either of which can decide the sign of a change. Undoped rutile TiO₂ is much too soft here. Its permittivity in r²SCAN+rVV10 is about 270 along a and 440 along c, against a measured 90 and 167 at room temperature, and 115 and 251 at 4 K (Samara and Peercy). So it probably turns polar too readily with strain or dopants. In PBEsol even the stress-free crystal distorts, by its vibration at (½, ½, ¼), which the real one doesn't."], "members": [{"member": "(101)", "note": "By formal charges, its ions' shifts give a polarisation in µC/cm² of 21.8 in r²SCAN+rVV10, 24.2 in PBEsol and 21.5 in the LDA. Since the film keeps the shear of its dopants' order, lengths in its plane differ by up to 1.4% in r²SCAN+rVV10 from those of an unsheared film on that electrode, whose permittivity could differ by tens of percent. Its own record lists a doubt.", "r²SCAN+rVV10": 13.9, "PBEsol": 15.2, "LDA": 14.0}, {"member": "(110)", "note": "By formal charges, its ions' shifts give a polarisation in µC/cm² of 17.2 in r²SCAN+rVV10, 19.5 in PBEsol and 21.4 in the LDA. Its own record lists a doubt.", "r²SCAN+rVV10": 18.5, "PBEsol": 17.2, "LDA": 18.3}], "agreement": {"margin": 0.4, "all methods": {"on_each_member's_sign": {"agree": 2, "disagree": 0}, "on_each_pair's_order": {"agree": 1, "disagree": 0}}, "PBEsol against r²SCAN+rVV10": {"on_each_member's_sign": {"agree": 2, "disagree": 0}, "on_each_pair's_order": {"agree": 1, "disagree": 0}, "mean_difference": 0.0, "mean_absolute_difference_as_percent_of_the_mean_size": 8.0, "mean_absolute_difference_in_changes_between_members_as_percent_of_their_mean_size": 56.5}, "LDA against r²SCAN+rVV10": {"on_each_member's_sign": {"agree": 2, "disagree": 0}, "on_each_pair's_order": {"agree": 1, "disagree": 0}, "mean_difference": -0.05, "mean_absolute_difference_as_percent_of_the_mean_size": 0.9, "mean_absolute_difference_in_changes_between_members_as_percent_of_their_mean_size": 6.5}}}, {"quantity": "1000 over the mean static permittivity", "methods_and_checks": ["DFT in VASP at 0 K, in small ordered cells, from structures that the learned potential PET-MAD proposed. Each functional has its own relaxations. A ferroelectric cell's permittivity is that of one frozen domain. So a dopant or strain that makes it more polar can lower it here, and yet raise it at room temperature, by bringing the Curie point nearer. No such permittivity has a check against measurements. Of the checks against measurements that bear on such cells, r²SCAN+rVV10 passed 1 and missed 4, as the members' records say. It missed the check of changes with doping and alloying. A doped cell is one arrangement in one shape of cell, either of which can decide the sign of a change. Undoped rutile TiO₂ is much too soft here. Its permittivity in r²SCAN+rVV10 is about 270 along a and 440 along c, against a measured 90 and 167 at room temperature, and 115 and 251 at 4 K (Samara and Peercy). So it probably turns polar too readily with strain or dopants. In PBEsol even the stress-free crystal distorts, by its vibration at (½, ½, ¼), which the real one doesn't."], "members": [{"member": "(101)", "note": "By formal charges, its ions' shifts give a polarisation in µC/cm² of 21.8 in r²SCAN+rVV10, 24.2 in PBEsol and 21.5 in the LDA. Since the film keeps the shear of its dopants' order, lengths in its plane differ by up to 1.4% in r²SCAN+rVV10 from those of an unsheared film on that electrode, whose permittivity could differ by tens of percent. Its own record lists a doubt.", "r²SCAN+rVV10": 12.2, "PBEsol": 11.1, "LDA": 12.4}, {"member": "(110)", "note": "By formal charges, its ions' shifts give a polarisation in µC/cm² of 17.2 in r²SCAN+rVV10, 19.5 in PBEsol and 21.4 in the LDA. Its own record lists a doubt.", "r²SCAN+rVV10": 18.2, "PBEsol": 18.0, "LDA": 18.1}], "agreement": {"margin": 0.4, "all methods": {"on_each_member's_sign": {"agree": 2, "disagree": 0}, "on_each_pair's_order": {"agree": 1, "disagree": 0}}, "PBEsol against r²SCAN+rVV10": {"on_each_member's_sign": {"agree": 2, "disagree": 0}, "on_each_pair's_order": {"agree": 1, "disagree": 0}, "mean_difference": -0.65, "mean_absolute_difference_as_percent_of_the_mean_size": 4.3, "mean_absolute_difference_in_changes_between_members_as_percent_of_their_mean_size": 15.0}, "LDA against r²SCAN+rVV10": {"on_each_member's_sign": {"agree": 2, "disagree": 0}, "on_each_pair's_order": {"agree": 1, "disagree": 0}, "mean_difference": 0.05, "mean_absolute_difference_as_percent_of_the_mean_size": 1.0, "mean_absolute_difference_in_changes_between_members_as_percent_of_their_mean_size": 5.0}}}, {"quantity": "the permittivity between fields of ±1 MV/cm normal to the film", "methods_and_checks": ["DFT in VASP at 0 K, in small ordered cells, from structures that the learned potential PET-MAD proposed. Each functional has its own relaxations. Of the checks against measurements that bear on such cells, r²SCAN+rVV10 passed none and missed 1, as the members' records say. A doped cell is one arrangement in one shape of cell, either of which can decide the sign of a change."], "members": [{"member": "(101)", "note": "Since the film keeps the shear of its dopants' order, lengths in its plane differ by up to 1.4% in r²SCAN+rVV10 from those of an unsheared film on that electrode, whose permittivity could differ by tens of percent. Its own record lists a doubt.", "r²SCAN+rVV10": 72.0, "PBEsol": 66.1, "LDA": 71.8}, {"member": "(110)", "note": "Its own record lists a doubt.", "r²SCAN+rVV10": 52.7, "PBEsol": 58.8, "LDA": 52.3}], "agreement": {"margin": 2.0, "all methods": {"on_each_member's_sign": {"agree": 2, "disagree": 0}, "on_each_pair's_order": {"agree": 1, "disagree": 0}}, "PBEsol against r²SCAN+rVV10": {"on_each_member's_sign": {"agree": 2, "disagree": 0}, "on_each_pair's_order": {"agree": 1, "disagree": 0}, "mean_difference": 0.1, "mean_absolute_difference_as_percent_of_the_mean_size": 9.6, "mean_absolute_difference_in_changes_between_members_as_percent_of_their_mean_size": 62.2}, "LDA against r²SCAN+rVV10": {"on_each_member's_sign": {"agree": 2, "disagree": 0}, "on_each_pair's_order": {"agree": 1, "disagree": 0}, "mean_difference": -0.3, "mean_absolute_difference_as_percent_of_the_mean_size": 0.5, "mean_absolute_difference_in_changes_between_members_as_percent_of_their_mean_size": 1.0}}}, {"quantity": "the gap, in eV", "methods_and_checks": ["DFT in VASP at 0 K, in small ordered cells, from structures that the learned potential PET-MAD proposed. Each functional has its own relaxations, but for the hybrids and any G₀W₀, which are on the r²SCAN+rVV10 structures. Of the checks against measurements that bear on such cells, HSE06 passed 1 and missed none, as the members' records say. A doped cell is one arrangement in one shape of cell, either of which can decide the sign of a change."], "members": [{"member": "(101)", "note": "Since the film keeps the shear of its dopants' order, lengths in its plane differ by up to 1.4% in r²SCAN+rVV10 from those of an unsheared film on that electrode, whose permittivity could differ by tens of percent. Its own record lists a doubt.", "r²SCAN+rVV10": 2.66, "PBEsol": 2.38, "LDA": 2.27, "HSE06": 3.87, "dielectric-dependent hybrid": 3.77}, {"member": "(110)", "note": "Its own record lists a doubt.", "r²SCAN+rVV10": 2.72, "PBEsol": 2.43, "LDA": 2.4, "HSE06": 3.93, "dielectric-dependent hybrid": 3.84}], "agreement": {"margin": 0.02, "all methods": {"on_each_member's_sign": {"agree": 2, "disagree": 0}, "on_each_pair's_order": {"agree": 1, "disagree": 0}}, "PBEsol against r²SCAN+rVV10": {"on_each_member's_sign": {"agree": 2, "disagree": 0}, "on_each_pair's_order": {"agree": 1, "disagree": 0}, "mean_difference": -0.285, "mean_absolute_difference_as_percent_of_the_mean_size": 10.6, "mean_absolute_difference_in_changes_between_members_as_percent_of_their_mean_size": 16.7}, "LDA against r²SCAN+rVV10": {"on_each_member's_sign": {"agree": 2, "disagree": 0}, "on_each_pair's_order": {"agree": 1, "disagree": 0}, "mean_difference": -0.355, "mean_absolute_difference_as_percent_of_the_mean_size": 13.2, "mean_absolute_difference_in_changes_between_members_as_percent_of_their_mean_size": 116.7}, "HSE06 against r²SCAN+rVV10": {"on_each_member's_sign": {"agree": 2, "disagree": 0}, "on_each_pair's_order": {"agree": 1, "disagree": 0}, "mean_difference": 1.21, "mean_absolute_difference_as_percent_of_the_mean_size": 45.0, "mean_absolute_difference_in_changes_between_members_as_percent_of_their_mean_size": 0.0}, "dielectric-dependent hybrid against r²SCAN+rVV10": {"on_each_member's_sign": {"agree": 2, "disagree": 0}, "on_each_pair's_order": {"agree": 1, "disagree": 0}, "mean_difference": 1.11, "mean_absolute_difference_as_percent_of_the_mean_size": 41.4, "mean_absolute_difference_in_changes_between_members_as_percent_of_their_mean_size": 16.7}}}]}